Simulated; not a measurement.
{"film": "amorphous InGaZnO₄", "defect": "an oxygen vacancy", "method": "Plane-wave PAW DFT in VASP 6.6.1, with the potentials In_d, Ga_d_GW, Zn, O and H, at 450 eV, in a periodic amorphous cell of about 72 metal atoms, made self-consistent at the one k-point (¼, ¼, ¼). Each run begins with a rough one in PBEsol, which in a charged cell gives a BRMIX warning, as it starts from neutral atoms. Every run is a single point at a structure that r²SCAN relaxed in our DFT code, in a cell that a learned potential had quenched. A defect's structure is a minimum from a search about one site. It needn't be the lowest there, nor its charge the stable one. The cell has one defect for about 100 O, and a uniform background cancels any charge. Its O are matched to the perfect film's by the least movement, which also names any vacant site, and a distance from the defect is from the nearest of that site and its H. r²SCAN and LAK are meta-GGAs, and HSE06 is a screened hybrid. A quadrupole coupling, as NMR sees it, is C_Q = eQV_zz/h, where V_zz is the largest principal value in size of the electric field gradient at the nucleus, with the atoms at rest and no spin. η is that tensor's asymmetry, from 0 to 1, and near 1 the sign of C_Q means little. Q is 2.85783 for ²H, −25.58 for ¹⁷O, 772 for ¹¹⁵In, 107 for ⁷¹Ga and 122 for ⁶⁷Zn, in mb (Pyykkö, Mol. Phys. 116, 1328, 2018), the last good to 8%. The cores are frozen, so their polarisation is left out. The atoms described are any H, any hydroxyl's O, the nearest metal to any H on metal and, where electrons are trapped, the nearby metal or pair of metals whose spheres gain most s electrons in r²SCAN. Beside an H, those must also match the metals that hold the electrons in our DFT code. If that leaves no O or no metal, the most changed one is added, which is that within 4 Å whose 1s level the defect moves most, up or down. In, Ga and Zn count as bonded to O within 2.65, 2.35 and 2.5 Å, and to H within 2.45, 2.2 and 2.25, and H to O within 1.3.", "film's_making": "The film is modelled by 8 cubic, periodic and stoichiometric cells of 168 atoms, with no surface and no hydrogen of their own. A learned potential cooled each from a melt, at 10 K/ps from 1,900 to 700 K, at no pressure. r²SCAN relaxed the cells to zero pressure, though a cube keeps a shear stress of about 1 GPa, and aged them: it put a vacancy (neutral, and +2) or a proton at each O, or a hydride beside each metal atom, relaxed, undid that and relaxed again, and kept any form that was over 0.04 eV lower with no O–O or metal–metal bond. A wider search can still find lower ones. A sputtered or ALD film isn't made so, and its structure may differ.", "known_errors": "Against PySCF's r²SCAN with all electrons in 11 small molecules, the gradients at In, Ga and Zn were on average 10 to 12% too small with the usual potentials, and 2 to 4% with semicore ones, which free the next s and p shells. With either they were about 4% too small at O, and 3% too large at H. In four cells of amorphous InGaZnO₄, semicore potentials raised In's by 10%, Ga's by 9% and Zn's by 4%. No value here is corrected for that. In five defects' cells with the usual potentials, a cutoff of 600 eV or four k-points moved an element's in r²SCAN by under 1% on average. No larger cell was tried, and no second code has repeated a film.", "lab_check": "Against seven measured couplings of Zn, Ga and O in crystalline oxides and hydroxides, r²SCAN's median miss was 20%, which misses our bar of 15%, LAK's 20% and HSE06's 18%. r²SCAN's were 20 to 26% too small at three Ga, 43% at the one Zn, and up to 17% too large at three O. With semicore potentials, which we tried afterwards, its median miss was 18%. We found none at In or H, or in a film.", "series": "Quadrupole couplings: oxygen vacancies in amorphous InGaZnO₄", "cell": {"name": "cell 6, site 161", "atoms_with_no_defect": "In24 Ga24 Zn24 O96", "side_Å": 12.75, "film's_density_g/cm³": 5.84}, "charge": "0", "metals_about_the_vacant_site_in_the_perfect_film": "InGa3", "atoms_within_4_Å_of_the_defect_or_described_below,_by_their_numbers_in_this_cell,_xyz_in_Å": "the vacant site: 0.00 0.00 0.00; Ga 42: -1.40 1.07 -0.06; Ga 35: -0.11 -1.78 1.44; Ga 28: 0.63 -1.36 -1.76; In 22: 2.11 1.04 0.28; O 95: 2.15 -0.79 -0.76; O 140: 0.00 -2.42 -0.30; O 103: -2.76 -0.33 -0.35; O 142: -1.76 1.60 1.71; O 147: -0.32 -0.50 2.88; O 104: -1.16 -1.14 -2.68; O 125: 1.10 2.25 1.98; O 150: 1.64 2.68 -0.97; O 97: 1.22 0.02 -3.16; O 128: -1.82 -2.44 1.68; O 101: -2.35 2.42 -1.05; O 135: 2.79 -0.02 2.17; Ga 31: -2.86 -0.77 -2.11; O 96: 1.33 -2.58 2.28; In 13: -0.51 1.65 3.45; Zn 58: -1.56 -3.59 -0.10", "about_this_form": ["In r²SCAN this form's highest filled level lies over the conduction edge or within 0.3 eV of it, so in a larger cell the band may take its electrons."], "nuclei": [{"nucleus": "¹⁷O of atom 95", "is": "the most changed O within 4 Å", "neighbours_(and_how_many_O_each_metal_has)": "Ga at 1.91 Å (5 O), In at 2.11 Å (5 O), In at 2.15 Å (6 O)", "from_the_defect_Å": 2.41, "in_the_perfect_film": "Ga at 1.92 Å (6 O), In at 2.10 Å (6 O), In at 2.12 Å (6 O)", "moved_from_there_Å": 0.21, "in_the_perfect_film_in_r²SCAN": {"C_Q_MHz": 5.34, "η": 0.13}, "C_Q_MHz": {"r²SCAN": 6.19, "LAK": 5.79, "HSE06": 6.38}, "η": {"r²SCAN": 0.08, "LAK": 0.1, "HSE06": 0.09}}, {"nucleus": "⁷¹Ga of atom 42", "is": "a metal with a share of the trapped electrons", "neighbours": "O at 1.88, 1.93 and 1.97 Å; nearest metal Ga at 3.12 Å", "from_the_defect_Å": 1.76, "in_the_perfect_film": "O at 1.83, 1.85, 1.88 and 1.89 Å; nearest metal Ga at 3.08 Å", "moved_from_there_Å": 0.22, "s_electrons_gained_in_r²SCAN": 0.14, "in_the_perfect_film_in_r²SCAN": {"C_Q_MHz": 15.8, "η": 0.19}, "C_Q_MHz": {"r²SCAN": 10.7, "LAK": 11.7, "HSE06": 11.4}, "η": {"r²SCAN": 0.41, "LAK": 0.59, "HSE06": 0.51}}], "other_atoms_within_4_Å": {"columns": "the atom (and its neighbours), its distance from the defect in Å, C_Q in MHz in the perfect film in r²SCAN, the same here in r²SCAN, LAK and HSE06, and η here in r²SCAN", "rows": ["Ga 35 (4 O, was 5 O) 2.29 -7.1 29.8 29.8 30.6 0.15", "Ga 28 (5 O, was 6 O) 2.31 12.1 16.5 16.6 16.9 0.33", "In 22 (5 O, was 6 O) 2.37 -153 159 -156 -165 0.99", "O 140 (Ga2Zn, was InGa2Zn2) 2.43 1.46 3.98 3.74 4.09 0.35", "O 103 (Ga2Zn) 2.80 5.37 5.21 4.91 5.45 0.43", "O 142 (In2Ga) 2.93 5.43 5.82 5.36 6.09 0.28", "O 147 (In3Ga) 2.95 2.01 2.66 -2.56 2.81 0.99", "O 104 (Ga2Zn2) 3.14 -4.25 -4.25 -4.09 -4.43 0.42", "O 125 (In2GaZn) 3.19 2.77 2.78 2.65 2.92 0.50", "O 150 (In3) 3.29 4.27 4.23 3.85 4.48 0.50", "O 97 (InGa2Zn) 3.39 2.21 2.44 2.30 2.58 0.37", "O 128 (InGaZn2) 3.48 3.50 3.60 3.33 3.80 0.34", "O 101 (Ga2Zn) 3.53 5.63 5.46 5.10 5.58 0.51", "O 135 (In2GaZn) 3.53 -3.03 -2.92 -2.79 -3.02 0.37", "Ga 31 (4 O) 3.64 17.6 19.8 19.9 20.7 0.46", "O 96 (In2GaZn) 3.69 3.29 2.71 2.53 2.83 0.85", "In 13 (6 O) 3.86 -203 -209 -208 -219 0.21", "Zn 58 (4 O) 3.92 47.5 45.3 46.3 45.6 0.30"]}, "run_times": ["r²SCAN ground state, with core levels and field gradients, in VASP, 2 runs (167 to 168 atoms): 497 to 668 s each on 16 vCPUs (AMD EPYC, Intel Xeon).", "LAK ground state, with core levels and field gradients, in VASP (167 atoms): 847 s on 16 vCPUs (Intel Xeon).", "HSE06 ground state, with core levels and field gradients, in VASP (167 atoms): 4,175 s on 16 vCPUs (AMD EPYC)."]}